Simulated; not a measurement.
{"formula": "SnSiF6", "space_group": "C2/c", "property": "spin–orbit splittings at the band edges", "method": {"name": "r²SCAN with spin–orbit coupling", "program": "dft", "known_error": "In our tests on 11 semiconductors with no atom heavier than tellurium, r²SCAN's split-off energies were typically 5% under the measured ones (in Carrier and Wei, arXiv:cond-mat/0403409), while its gaps are usually too narrow, and its spin splittings have had only one test against measurement (Sakano et al., arXiv:1205.3005)."}, "notes": ["The bands, and so the gap, were made self-consistent with spin–orbit coupling, with no atom moved.", "The crystal has an inversion, which with time reversal keeps every level twofold, so no band's spins are split.", "Coordinates of k are in the reciprocal axes of the conventional cell.", "The remaining notes are on the crystal's structure and ground state.", "The gap of a halide in r²SCAN is typically 25 to 35% too narrow, by our tests."], "structure": {"cell": {"a": 9.285, "b": 4.861, "c": 9.304, "beta": 103.39}, "sites": [["Sn", "4e", 0, 0.2367, 0.25], ["Si", "4c", 0.25, 0.25, 0], ["F", "8f", 0.0942, 0.3955, 0.8871], ["F", "8f", 0.1519, 0.0294, 0.5157], ["F", "8f", 0.2027, 0.3888, 0.1506]], "relaxed_in": "r²SCAN", "starting_structure": "a guess, made by putting other elements into another crystal's structure, and relaxing or resizing it with learned potentials"}, "values": {"r²SCAN_gap_without_the_coupling_eV": 5.52, "r²SCAN_gap_with_the_coupling_eV": 5.45, "valence_top_at": "zone-boundary point k = (1, 0, 0)", "conduction_bottom_at": "zone-boundary point k = (1, 0, 0)", "valence_spin_splitting_meV": 0, "valence_spin_splitting_coefficient_α_eV_Å": 0, "conduction_spin_splitting_meV": 0, "conduction_spin_splitting_coefficient_α_eV_Å": 0}, "ground_state": {"method": "r²SCAN", "program": "dft", "energy_above_hull_meV_per_atom": 0, "magnetic_order": "none"}, "notes_on_the_results": {"notes": ["Without the coupling, neither edge is a threefold level that lies clear of the other bands, so no split-off energy is given."]}, "run_times": {"this_property": ["r²SCAN+SOC single point with band energies (16 atoms, 50 k-points, with a search for the band edges over many further k-points): 10 s on 16 vCPUs (AMD EPYC)."]}}